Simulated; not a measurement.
{"formula": "Sc3Sn", "space_group": "Pm-3m", "property": "optical response and colour of a metal", "method": {"name": "r²SCAN", "program": "dft", "known_error": "In our tests on 21 metals, its reflectance near 633 nm missed the measured one by 4 percentage points in the median, but by 19 to 28 in copper, TiN and AuAl₂, and in an earlier test by 38 in VN."}, "notes": ["The spectrum is that of independent particles, without local fields or spin–orbit coupling. The free electrons' damping isn't calculated, but taken as 0.1 eV. The transitions between bands are smeared by 0.1 eV, and their lifetimes, which would smooth peaks and dips, are left out.", "A reflectance is a flat surface's at normal incidence, and the colour is that of its mirror reflection in daylight. They and ε are means over polarisations. The film is free-standing and has that mean ε, and the sunlight is AM1.5G. The sphere is far smaller than the wavelength, and a value for a range is a mean over photon energy. The dip is the lowest clear local minimum from 390 to 750 nm, and its place is only rough.", "These are the figures of the magnetic order that is given, and can change much with that order. The plasma energy and colour can be far off if the moments are false.", "The lowest plasmon is taken as the first energy at which ε₁ rises through zero with an ε₂ under 2, or under 5 if that zero is sharp. The strongest peak of energy loss can lie far higher. Over 8 eV ε₁ often grazes zero, so the plasmon can be many eV wide, and another zero could have counted. Its energy hasn't been tested against measurement.", "The remaining notes are on the crystal's structure and ground state.", "r²SCAN can give a metal moments that are too large, or that the real one lacks, and can choose the wrong order."], "caution": "The crystal's structure or ground state is in some doubt; see the notes after the results.", "values": {"unscreened_plasma_energy_of_free_electrons_eV": 3.05, "lowest_plasmon_eV": 13.98, "interband_onset_eV": null, "reflectance_percent": {"450 nm": 45, "550 nm": 43, "633 nm": 46, "650 nm": 45}, "permittivity_at_633_nm": {"ε1": 3.6, "ε2": 15}, "dip_in_reflectance": {"wavelength_nm": 400, "reflectance_percent": 33}, "interband_ε2": {"0.5 eV": 52, "0.75 eV": 36, "1 eV": 23, "1.25 eV": 17, "1.5 eV": 12, "2 eV": 15, "3 eV": 7.5, "5 eV": 11}, "colour_CIELAB": {"L*": 73, "a*": 1, "b*": -1, "C*": 1}, "sunlight_absorbed_by_an_opaque_piece_percent": 50, "daylight_through_a_10_nm_film_percent": 31, "absorption_of_a_small_sphere_in_water_um2_per_um3": {"400 to 700 nm": 19, "700 to 1350 nm": 8.4}, "mean_interband_ε2_from_800_to_2500_nm": 26}, "structure": {"cell": {"a": 4.516}, "sites": [["Sc", "3c", 0, 0.5, 0.5], ["Sn", "1a", 0, 0, 0]], "relaxed_in": "r²SCAN", "starting_structure": "a calculated one from the Materials Project"}, "ground_state": {"method": "r²SCAN", "program": "dft", "energy_above_hull_meV_per_atom": 7, "magnetic_order": "ferromagnetic"}, "notes_on_the_results": {"notes": ["The mean ε₁ first rises through zero at 1.48 eV, but with an ε₂ of 12 that is too damped to count as a plasmon. The lowest zero that is sharp, or has little loss, is the plasmon at 13.98 eV.", "Up to 8 eV, the mean ε₂ of the transitions between bands has local peaks of 11 at 4.9 eV and 3.8 at 7.3 eV. It is already over 1 at 0.3 eV, the lowest energy that is looked at, so no onset is given. A clear window, in which it stays under 1 just above the plasmon, is looked for only where the plasmon lies under 5 eV.", "Between 0.5 and 5 eV, a small sphere of it in water absorbs with its most prominent peak at 2.96 eV, where its cross-section for each volume is 34 μm² per μm³ and ε is −0.29 + 8.0i. By 5 eV that cross-section has risen further, to 46. The sphere's plasmon needs ε₁ near −3.5 and a small ε₂.", "The remaining notes are on the crystal's structure and ground state.", "The crystal lies 7 meV per atom above another structure of this formula, one from the Materials Project in space group P6_3/mmc."]}, "run_times": {"this_property": ["r²SCAN single point with independent-particle optics (4 atoms, 2,916 k-points, 69 bands, k·p interpolation between the k-points, spin-polarised): 68 s on 4 vCPUs (AMD EPYC)."]}}